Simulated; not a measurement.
{"formula": "Li2MnRuO6", "space_group": "C2", "property": "electric field gradients and quadrupole couplings", "method": {"name": "r²SCAN+U (U = 1.7 eV on Mn)", "program": "dft", "known_error": "In our tests on 74 crystals, none a known magnet or with a U, 83 quadrupole couplings lay typically 10% from the measured ones, but small ones can be far off, and in four salts with nearly degenerate d orbitals Fe's Mössbauer splittings were mostly 1.6 to 3 times too large."}, "notes": ["The gradients are for atoms at rest. Vzz is the tensor's principal value of largest size. A coupling is the size of eQVzz/h, for the isotope's tabulated quadrupole moment Q (Stone, IAEA, INDC(NDS)-0833, 2021). A site's number counts its element's sites in the structure's order.", "The gradients are those of the magnetic state, whose order, uneven filling of the orbitals or slight distortion can give a site a gradient or an asymmetry that the structure's symmetry forbids. Where it makes a site's atoms differ, the largest is given. An NQR line leaves out the hyperfine field of that order, which would split it.", "The remaining notes are on the crystal's structure and ground state.", "r²SCAN+U can choose the wrong magnetic order, or give one to a crystal that really has none."], "caution": "Some of these results are doubtful; see the notes after them.", "structure": {"cell": {"a": 4.838, "b": 9.02, "c": 4.925, "beta": 104.68}, "sites": [["Li", "2a", 0, 0, 0], ["Li", "2a", 0, 0.3036, 0], ["Mn", "2b", 0, 0.4822, 0.5], ["Ru", "2b", 0, 0.8, 0.5], ["O", "4c", 0.2008, 0.6421, 0.7166], ["O", "4c", 0.2479, 0.4479, 0.2701], ["O", "4c", 0.2482, 0.8449, 0.2742]], "relaxed_in": "r²SCAN+U (U = 1.7 eV on Mn)", "starting_structure": "a calculated one from the Open Quantum Materials Database"}, "values": {"sites": {"Li1": {"Vzz_1e21_V_per_m2": -0.095, "asymmetry": 0.59, "isotope": "7Li", "quadrupole_coupling_size_MHz": 0.092, "highest_NQR_line_MHz": 0.048}, "Li2": {"Vzz_1e21_V_per_m2": -0.026, "asymmetry": 0.26, "isotope": "7Li", "quadrupole_coupling_size_MHz": 0.025, "highest_NQR_line_MHz": 0.013}, "Mn": {"Vzz_1e21_V_per_m2": -2.96, "asymmetry": 0.29, "Vzz_axis": "towards a neighbouring O", "isotope": "55Mn", "quadrupole_coupling_size_MHz": 23.6, "highest_NQR_line_MHz": 6.97}, "Ru": {"Vzz_1e21_V_per_m2": -11.2, "asymmetry": 0.09, "isotope": "101Ru", "quadrupole_coupling_size_MHz": 124, "highest_NQR_line_MHz": 37.3}, "O1": {"Vzz_1e21_V_per_m2": 2.27, "asymmetry": 0.65, "isotope": "17O", "quadrupole_coupling_size_MHz": 1.41, "highest_NQR_line_MHz": 0.394}, "O2": {"Vzz_1e21_V_per_m2": -4.62, "asymmetry": 0.88, "isotope": "17O", "quadrupole_coupling_size_MHz": 2.86, "highest_NQR_line_MHz": 0.772}, "O3": {"Vzz_1e21_V_per_m2": -7.03, "asymmetry": 0.86, "isotope": "17O", "quadrupole_coupling_size_MHz": 4.35, "highest_NQR_line_MHz": 1.18}}}, "ground_state": {"method": "r²SCAN+U", "program": "dft", "energy_above_hull_meV_per_atom": 79, "magnetic_order": "antiferromagnetic"}, "notes_on_the_results": {"notes": ["By Löwdin's projections, Mn's d orbitals hold 4.99 electrons, and dxy + dx²−y² − (dxz + dyz)/2 − dz² is −0.05, with z along the axis of Vzz. These counts move charge from anions to cations, so they compare only between sites with like neighbours, and to about 0.03 electron. A positive imbalance makes Vzz more positive, but uneven p orbitals, which aren't counted, often outweigh it.", "Where the asymmetry is near 1, Vzz's sign and axis say little.", "The remaining notes are on the crystal's structure and ground state.", "The electrons with a U may settle in several states, and this is the lowest that a search found in this cell.", "The crystal has moments on Ru, which has no U, and in our tests on such compounds the gap in r²SCAN+U was typically a third of HSE06's.", "The ground state leaves out spin–orbit coupling, which is strong on Ru, and can change or remove the moments, and with them the order and any gap."]}, "run_times": {"this_property": ["r²SCAN+U single point with electric field gradients (20 atoms, 216 k-points, spin-polarised): 36 s on 16 vCPUs (Intel Xeon).", "r²SCAN+U single point (20 atoms, 216 k-points, spin-polarised): 55 s on 16 vCPUs (Intel Xeon).", "Together these used 24 vCPU-minutes."]}}